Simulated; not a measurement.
{"formula": "Rb2AgFeCl6", "space_group": "Fm-3m", "property": "relaxed structure and formation energy", "method": {"name": "r²SCAN+U+rVV10 (U = 2.5 eV on Fe)", "program": "dft", "known_error": "On oxides and halides with a U in our tests, it missed measured formation enthalpies by 0.03 eV per atom and volumes by 2% on average. Its competing phases and elements may have used any of our builds. Put on one zero, their energies agreed within 0.13 meV per atom in nine of ten, but about one magnetic run in fifty ended in another state."}, "notes": ["A learned potential took the relaxation's first steps, and DFT finished it. No distortion of lower symmetry was looked for, except any that an order of spins or orbitals brings, so the crystal may be unstable against one.", "The hull is built from a list of measured and predicted phases of these elements, in the same method. Most of those were relaxed by a learned potential and then loosely by DFT, which in a few left the potential's cell as it was.", "The energies of the metals with a U, and of O₂, F₂ and Cl₂, each have a shift that is fitted to measured formation enthalpies.", "The formation energy is relative to bcc Rb, fcc Ag, Fe's fitted energy and Cl₂'s fitted energy.", "Its gap is called direct or indirect in the zone of the magnetic cell, which is twice as large as the crystal's primitive cell and folds its bands.", "In our tests on five chlorides and bromides, the gap in r²SCAN with a U was up to 1.5 eV too narrow.", "r²SCAN+U+rVV10 can choose the wrong magnetic order, or give one to a crystal that really has none."], "caution": "Some of these results are doubtful; see the notes after them.", "values": {"formation_energy_eV_per_atom": -1.513, "energy_above_hull_meV_per_atom": 0, "band_gap_eV": 1.1, "gap_is_direct": false, "least_direct_gap_eV": 1.13, "density_g_per_cm3": 3.56, "volume_Å3_per_atom": 25.55, "magnetic_order": "antiferromagnetic", "kind_of_order_is_decided_in_this_method": true, "net_moment_μB_per_formula_unit": 0.0, "dimensions_of_bonding": 3, "is_polar": false, "nearest_neighbours_Å": {"Fe–Cl": 2.39, "Ag–Cl": 2.64, "Rb–Cl": 3.56}, "neighbours": {"Rb": "12 Cl at 3.56 Å [RbCl₁₂ cuboctahedron]", "Ag": "6 Cl at 2.64 Å [AgCl₆ octahedron]", "Fe": "6 Cl at 2.39 Å [FeCl₆ octahedron]", "Cl": "1 Fe at 2.39 Å, 1 Ag at 2.64 Å (Fe–Cl–Ag 180°) and 4 Rb at 3.56 Å"}, "lowest_mixture_of_other_formulas": [{"formula": "Rb3Fe2Cl9", "space_group": "P-3m1", "share_of_atoms": 0.467, "formation_energy_eV_per_atom": -1.632, "structure_is_from": "our own calculations"}, {"formula": "Rb2FeCl4", "space_group": "I4/mmm", "share_of_atoms": 0.233, "formation_energy_eV_per_atom": -1.847, "structure_is_by_analogy": true}, {"formula": "RbAgCl3", "space_group": "Pm-3m", "share_of_atoms": 0.167, "formation_energy_eV_per_atom": -1.298, "structure_is_from": "the Materials Project"}, {"formula": "AgCl", "space_group": "Fm-3m", "share_of_atoms": 0.133, "formation_energy_eV_per_atom": -0.617, "structure_is_from": "the Materials Project"}], "energy_above_that_mixture_meV_per_atom": -21}, "structure": {"cell": {"a": 10.073}, "sites": [["Rb", "8c", 0.25, 0.25, 0.25], ["Ag", "4a", 0, 0, 0], ["Fe", "4b", 0.5, 0.5, 0.5], ["Cl", "24e", 0.2623, 0, 0]], "relaxed_in": "r²SCAN+U+rVV10 (U = 2.5 eV on Fe)", "before_relaxation": {"source": "a calculated one from the Alexandria database", "space_group": "Fm-3m", "cell": {"a": 10.258}, "sites": [["Rb", "8c", 0.25, 0.25, 0.25], ["Ag", "4a", 0, 0, 0], ["Fe", "4b", 0.5, 0.5, 0.5], ["Cl", "24e", 0.2644, 0, 0]]}}, "notes_on_the_results": {"notes": ["Through its 6 Cl, Ag shares corners with 6 Fe. Through its 6 Cl, Fe shares corners with 6 Ag. That count leaves out Rb.", "Another structure of this formula, one from our own calculations in space group I4/m, is level with the crystal, and has nearly the same volume.", "In its magnetic order, a distortion strains the crystal by up to 0.5% and shifts atoms by up to 0.01 Å, which is averaged out in the structure that is given.", "Occupations of the d shells' natural orbitals, out of 1 for each spin, with U = 2.5 eV on Fe: Fe, majority 1.00 × 3, 0.99 × 2 and minority 0.38, 0.36, 0.07 × 3."]}, "run_times": {"relaxation_and_ground_state": ["The learned potential PET-OMat, first guess at the structure, which DFT may not use (10 atoms): 7 s on 4 vCPUs (AMD EPYC).", "r²SCAN+U+rVV10 single point, 7 runs (spin-polarised): from 9 s (10 atoms, 4×4×4 k-mesh, light settings) to 38 s (20 atoms, 32 k-points, light settings) on 4 vCPUs, summing to 2.1 min.", "r²SCAN+U+rVV10 single point (20 atoms, 72 k-points, spin-polarised): 11 s on 16 vCPUs (AMD EPYC).", "r²SCAN+U+rVV10 relaxation, 2 runs (spin-polarised, 5 steps): 8 s (10 atoms, 4×4×4 k-mesh) and 14 s (20 atoms, 36 k-points) on 16 vCPUs (AMD EPYC).", "r²SCAN+U+rVV10 single point (10 atoms, 4×4×4 k-mesh, light settings): 21 s on 4 vCPUs (Intel Xeon).", "r²SCAN+U+rVV10 single point with band energies, 2 runs (20 atoms, 72 k-points, spin-polarised): 21 s (bands at 29 k-points) and 21 s (bands at 13 k-points) on 16 vCPUs (AMD EPYC).", "Together these used 30 vCPU-minutes."]}}